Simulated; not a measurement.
{"formula": "LiFeAlH6", "space_group": "P6_3", "property": "spin–orbit splittings at the band edges", "method": {"name": "r²SCAN with spin–orbit coupling", "program": "dft", "known_error": "In our tests on 11 semiconductors with no atom heavier than tellurium, r²SCAN's split-off energies were typically 5% under the measured ones (in Carrier and Wei, arXiv:cond-mat/0403409), while its gaps are usually too narrow, and its spin splittings have had only one test against measurement (Sakano et al., arXiv:1205.3005)."}, "notes": ["The bands, and so the gap, were made self-consistent with spin–orbit coupling, with no atom moved.", "The remaining notes are on the crystal's structure and ground state.", "The gap in r²SCAN is typically 20 to 30% too narrow, by our tests."], "structure": {"cell": {"a": 4.234, "c": 9.007}, "sites": [["Li", "2b", "1/3", "2/3", 0], ["Fe", "2b", "1/3", "2/3", 0.2876], ["Al", "2a", 0, 0, 0.2789], ["H", "6c", 0.0274, 0.6406, 0.181], ["H", "6c", 0.0643, 0.3676, 0.399]], "relaxed_in": "r²SCAN", "starting_structure": "a calculated one from the Open Quantum Materials Database"}, "values": {"r²SCAN_gap_without_the_coupling_eV": 1.77, "r²SCAN_gap_with_the_coupling_eV": 1.77, "valence_top_at": "K", "conduction_bottom_at": "K", "valence_spin_splitting_meV": 0, "conduction_spin_splitting_meV": 0}, "ground_state": {"method": "r²SCAN", "program": "dft", "energy_above_hull_meV_per_atom": 0, "magnetic_order": "none"}, "notes_on_the_results": {"notes": ["Without the coupling, neither edge is a threefold level that lies clear of the other bands, so no split-off energy is given.", "Spins at the valence edge: the band's two branches lie within 1 meV of each other. The edge is a valley away from the k-points at which time reversal makes them meet, so it has no linear coefficient. Of such points the band comes nearest to the edge at M, 144 meV lower, near which its branches part by 2αk, with α of 0.06 eV Å along [0 0 1] and under 0.05 across it.", "Spins at the conduction edge: the band's two branches lie within 1 meV of each other. The edge is a valley away from the k-points at which time reversal makes them meet, so it has no linear coefficient."]}, "run_times": {"this_property": ["r²SCAN+SOC single point with band energies (18 atoms, 81 k-points, with a search for the band edges over many further k-points): 12 s on 16 vCPUs (AMD EPYC)."]}}